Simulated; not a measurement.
{"formula": "SrRh2GaSn", "space_group": "P4/nmm", "property": "orbital make-up of the electronic states", "method": {"name": "r²SCAN, with Löwdin's projections of the states", "program": "our DFT code", "known_error": "In our tests on 61 crystals, our DFT code and VASP agreed within 0.05 eV on a centre and 1 point on a share nine times in ten, but another choice of orbitals often changes a share by 10 to 60% of itself, and typically moves a centre by 0.1 eV, or by 0.3 for an early metal's d and 0.7 for a metal's p."}, "notes": ["Our DFT code projects the states on free atoms' orbitals, made orthogonal by Löwdin's method, and our own script averages over energy, so counts and shares are approximate.", "A shell's centre is the mean energy of the middle 80% of its filled states, over all its element's atoms, and its marks are the means around their 10% and 90% points. Its count includes its share of the bonds, so a formally empty shell has one too.", "Energies are from the Fermi level, and states are counted down to −12 eV, or −17 for Ga 4s, Ga 4p, Sn 5s and Sn 5p. A shell may have gaps between its marks, so its centre is a mean and needn't be a level. Weight in a distant band can pull a mark far out, and the centre too.", "Densities of states are of both spins, and are converged to about 5%, except beside narrow peaks and in dips. Those at the Fermi level are averaged over about 0.1 eV, so beside a steep edge they take in its tail.", "The rest of the states lies in shells that aren't named, such as most elements' outer s, or in no orbital, as between the atoms. Most metals' empty p shells aren't projected on, so their neighbours' counts and shares take in part of that weight.", "The empty d shell of Sr is projected on for the shares, and not for the counts.", "The d shell of Sr is wide enough to take in part of the neighbours' states, so its weight at the Fermi level can be too high.", "These states are calculated without spin–orbit coupling, which would split Sn 5p."], "values": {"filled_shells": {"Rh 4d": {"electrons_per_atom": 8.6, "centre_eV": -2.44, "lower_mark_eV": -4.0, "upper_mark_eV": -1.3}, "Ga 4s": {"electrons_per_atom": 1.3, "centre_eV": -6.7, "lower_mark_eV": -8.4, "upper_mark_eV": -2.7}, "Ga 4p": {"electrons_per_atom": 2.0, "centre_eV": -3.18, "lower_mark_eV": -6.4, "upper_mark_eV": -0.6}, "Sn 5s": {"electrons_per_atom": 1.4, "centre_eV": -7.98, "lower_mark_eV": -8.8, "upper_mark_eV": -4.4}, "Sn 5p": {"electrons_per_atom": 2.9, "centre_eV": -3.05, "lower_mark_eV": -4.4, "upper_mark_eV": -0.8}}, "states_at_the_fermi_level_per_eV_per_atom": 0.45, "mean_states_per_eV_per_atom_in_ranges_from_the_fermi_level": {"−1.5 to 0 eV": 0.48, "−0.3 to 0 eV": 0.42, "0 to 0.3 eV": 0.49, "0 to 1.5 eV": 0.56}, "shares_at_the_fermi_level_percent": {"Rh 4d": 37, "Ga 4p": 19, "Sr 4d": 17, "Sn 5p": 15, "Ga 4s": 3, "Sn 5s": 2, "the rest": 7}, "states_at_the_fermi_level_per_eV_per_atom_of_its_element": {"Sr 4d": 0.38, "Rh 4d": 0.42, "Ga 4s": 0.059, "Ga 4p": 0.44, "Sn 5s": 0.05, "Sn 5p": 0.34}}, "structure": {"origin_choice": 2, "cell": {"a": 4.47, "c": 10.32}, "sites": [["Sr", "2c", 0.25, 0.25, 0.2534], ["Rh", "2a", 0.75, 0.25, 0], ["Rh", "2c", 0.25, 0.25, 0.6066], ["Ga", "2b", 0.75, 0.25, 0.5], ["Sn", "2c", 0.25, 0.25, 0.8652]], "relaxed_in": "r²SCAN", "starting_structure": "a calculated one from the Open Quantum Materials Database"}, "ground_state": {"method": "r²SCAN", "program": "our DFT code", "energy_above_hull_meV_per_atom": 19, "magnetic_order": "none"}, "notes_on_the_results": {"notes": ["Within 1.5 eV of the Fermi level the density of states, per eV and atom and averaged over about 0.1 eV, is highest (1.09) at the lower end of that range. Within 1.5 eV of the Fermi level it is lowest (0.31) at −0.80 eV."]}, "run_times": {"this_property": ["Our DFT code, r²SCAN single point with density of states, 2 runs (10 atoms, 256 k-points, 1,575-point k-mesh for the density of states): 18 to 21 s each on 16 vCPUs (AMD EPYC).", "Of these, the runs added for the analysis of the shells (methods run: r²SCAN) used 5.6 vCPU-minutes.", "Of these, the runs added for the analysis of the Fermi level (methods run: r²SCAN) used 4.8 vCPU-minutes.", "A calculation may also rest on runs that weren't added for it."]}}